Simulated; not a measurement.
{"formula": "TlGeIO6", "space_group": "P312", "property": "spin–orbit splittings at the band edges", "method": {"name": "r²SCAN with spin–orbit coupling", "program": "dft", "known_error": "In our tests on 11 semiconductors with no atom heavier than tellurium, r²SCAN's split-off energies were typically 5% under the measured ones (in Carrier and Wei, arXiv:cond-mat/0403409), while its gaps are usually too narrow, and its spin splittings have had only one test against measurement (Sakano et al., arXiv:1205.3005)."}, "notes": ["The bands, and so the gap, were made self-consistent with spin–orbit coupling, with no atom moved.", "Coordinates of k are in the reciprocal axes of the conventional cell.", "The remaining notes are on the crystal's structure and ground state.", "The gap in r²SCAN is typically 20 to 30% too narrow, by our tests."], "values": {"r²SCAN_gap_without_the_coupling_eV": 2.26, "r²SCAN_gap_with_the_coupling_eV": 2.24, "valence_top_at": "near k = (0.67, −0.33, 0.19)", "conduction_bottom_at": "A", "valence_spin_splitting_meV": 1, "conduction_spin_splitting_meV": 0, "conduction_spin_splitting_coefficient_α_eV_Å": "under 0.05"}, "structure": {"cell": {"a": 5.038, "c": 6.366}, "sites": [["Tl", "1a", 0, 0, 0], ["Ge", "1d", "1/3", "2/3", 0.5], ["I", "1f", "2/3", "1/3", 0.5], ["O", "6l", 0.3827, 0.0018, 0.6678]], "relaxed_in": "r²SCAN", "starting_structure": "a calculated one, made by putting other elements into a structure from the Materials Project or the Crystallography Open Database and relaxing it with the learned potential PET-OMat"}, "ground_state": {"method": "r²SCAN", "program": "dft", "energy_above_hull_meV_per_atom": 55, "magnetic_order": "none"}, "notes_on_the_results": {"notes": ["Without the coupling, neither edge is a threefold level that lies clear of the other bands, so no split-off energy is given.", "Spins at the valence edge: the band's two branches lie within 1 meV of each other. The edge is a valley away from the k-points at which time reversal makes them meet, so it has no linear coefficient.", "Spins at the conduction edge: the band's two branches lie within 1 meV of each other. Near A they have no splitting that is linear in k, or one with a coefficient under 0.05 eV Å. The fit gives about 0.048, which is too small to be resolved here."]}, "run_times": {"this_property": ["r²SCAN+SOC single point with band energies (9 atoms, 81 k-points, with a search for the band edges over many further k-points): 22 s on 16 vCPUs (Intel Xeon)."]}}